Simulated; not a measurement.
{"formula": "C12H22N4O10", "space_group": "P-1", "property": "band gap", "method": {"name": "HSE06, without phonons or spin–orbit coupling, but for the values that name the coupling", "program": "dft", "known_error": "In our tests on crystals of molecules or rare-gas atoms, HSE06's gap was 2 to 4.6 eV narrower than our G₀W₀'s and 3.8 narrower than one measured band gap, though 0.3 above one edge of absorption."}, "notes": ["HSE06's band edges were sought on its k-mesh, at points where the ground state's bands lie at or near their edges, and where its own levels pointed to a narrower gap. So a place that symmetry doesn't fix is usually taken from those bands, and is only rough.", "Coordinates of k are in the reciprocal axes of the conventional cell."], "values": {"band_gap_eV": 5.96, "gap_type": "direct", "valence_top_at": "near k = (0.27, −0.51, 0.25)", "conduction_bottom_at": "near k = (0.27, −0.51, 0.25)", "least_direct_gap_eV": 5.96, "band_gap_with_spin_orbit_eV": 5.96}, "structure": {"cell": {"a": 6.624, "b": 7.084, "c": 9.274, "alpha": 89.68, "beta": 101.58, "gamma": 108.93}, "sites": [["C", "2i", 0.0099, 0.1104, 0.0046], ["C", "2i", 0.0621, 0.7838, 0.5424], ["C", "2i", 0.0687, 0.7258, 0.4042], ["C", "2i", 0.2452, 0.244, 0.0722], ["C", "2i", 0.2617, 0.464, 0.0685], ["C", "2i", 0.2761, 0.3572, 0.5803], ["H", "2i", 0.0358, 0.8452, 0.1075], ["H", "2i", 0.1682, 0.7418, 0.929], ["H", "2i", 0.1913, 0.8607, 0.6337], ["H", "2i", 0.203, 0.7353, 0.3526], ["H", "2i", 0.1909, 0.4237, 0.7788], ["H", "2i", 0.2123, 0.2453, 0.3583], ["H", "2i", 0.3536, 0.2232, 0.0032], ["H", "2i", 0.3665, 0.013, 0.8451], ["H", "2i", 0.3905, 0.0976, 0.2158], ["H", "2i", 0.4518, 0.4129, 0.6126], ["H", "2i", 0.4351, 0.8048, 0.1895], ["O", "2i", 0.1341, 0.8673, 0.9076], ["O", "2i", 0.232, 0.532, 0.9419], ["O", "2i", 0.3146, 0.1983, 0.2179], ["O", "2i", 0.3021, 0.5639, 0.1875], ["O", "2i", 0.4775, 0.0523, 0.7852], ["N", "2i", 0.1437, 0.3613, 0.6698], ["N", "2i", 0.1542, 0.27, 0.4507]], "relaxed_in": "r²SCAN+rVV10", "starting_structure": "a measured one from the Crystallography Open Database"}, "ground_state": {"method": "r²SCAN+rVV10", "program": "dft", "energy_above_hull_meV_per_atom": 164, "band_gap_eV": 4.74, "magnetic_order": "none"}, "notes_on_the_results": {"notes": ["The valence bands are as high at the zone-boundary point k = (0, 0.5, −0.5), to within 0.01 eV.", "Spin–orbit coupling doesn't change the gap in r²SCAN on this structure, and so is taken not to change HSE06's.", "The remaining notes are on the crystal's structure and ground state.", "Its volume ends 5% smaller than in the measured structure from which it began. The calculation leaves out thermal and zero-point expansion."]}, "run_times": {"this_property": ["HSE06 single point with band energies (48 atoms, 18 k-points, bands at 8 k-points): 23 s on 16 vCPUs (AMD EPYC).", "r²SCAN single point, 2 runs (48 atoms): 7 s (24 k-points) and 24 s (120 k-points) on 16 vCPUs (Intel Xeon).", "r²SCAN single point with band energies, 2 runs (48 atoms, 24 k-points): 11 s (bands at 62 k-points) and 21 s (bands at 114 k-points) on 16 vCPUs (AMD EPYC).", "r²SCAN+SOC single point with band energies (48 atoms, 24 k-points, with a search for the band edges over many further k-points): 20 s on 16 vCPUs (AMD EPYC).", "Together these used 28 vCPU-minutes.", "Of these, the runs added for a study of the band edges with spin–orbit coupling (methods run: r²SCAN, r²SCAN+SOC) used 22 vCPU-minutes.", "A calculation may also rest on runs that weren't added for it."]}}